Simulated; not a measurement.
{"formula": "AlCrRhO6", "space_group": "P4_2nm", "property": "electric field gradients and quadrupole couplings", "method": {"name": "r²SCAN", "program": "dft", "known_error": "In our tests on 74 crystals, none a known magnet or with a U, 83 quadrupole couplings lay typically 10% from the measured ones, but small ones can be far off, and in four salts with nearly degenerate d orbitals Fe's Mössbauer splittings were mostly 1.6 to 3 times too large."}, "notes": ["The gradients are for atoms at rest. Vzz is the tensor's principal value of largest size. A coupling is the size of eQVzz/h, for the isotope's tabulated quadrupole moment Q (Stone, IAEA, INDC(NDS)-0833, 2021). A site's number counts its element's sites in the structure's order.", "The gradients are those of the magnetic state, whose order, uneven filling of the orbitals or slight distortion can give a site a gradient or an asymmetry that the structure's symmetry forbids. Where it makes a site's atoms differ, the largest is given. An NQR line leaves out the hyperfine field of that order, which would split it.", "The remaining notes are on the crystal's structure and ground state.", "Without a U, r²SCAN can turn an insulating oxide or halide with moments into a metal.", "r²SCAN can give a metal moments that are too large, or that the real one lacks, and can choose the wrong order."], "caution": "Some of these results are doubtful; see the notes after them.", "values": {"sites": {"Al": {"Vzz_1e21_V_per_m2": -0.63, "asymmetry": 0.57, "Vzz_axis": "along c", "isotope": "27Al", "quadrupole_coupling_size_MHz": 2.24, "highest_NQR_line_MHz": 0.637}, "Cr": {"Vzz_1e21_V_per_m2": 6.06, "asymmetry": 0.86, "isotope": "53Cr", "quadrupole_coupling_size_MHz": 22.0, "highest_NQR_line_MHz": 12.3}, "Rh": {"Vzz_1e21_V_per_m2": 11.8, "asymmetry": 0.14}, "O1": {"Vzz_1e21_V_per_m2": 6.16, "asymmetry": 0.07, "isotope": "17O", "quadrupole_coupling_size_MHz": 3.81, "highest_NQR_line_MHz": 1.14}, "O2": {"Vzz_1e21_V_per_m2": 6.09, "asymmetry": 0.17, "isotope": "17O", "quadrupole_coupling_size_MHz": 3.77, "highest_NQR_line_MHz": 1.12}, "O3": {"Vzz_1e21_V_per_m2": 4.57, "asymmetry": 0.34, "isotope": "17O", "quadrupole_coupling_size_MHz": 2.83, "highest_NQR_line_MHz": 0.83}}}, "structure": {"cell": {"a": 4.432, "c": 8.77}, "sites": [["Al", "2a", 0, 0, 0], ["Cr", "2a", 0, 0, 0.3314], ["Rh", "2a", 0, 0, 0.6676], ["O", "4c", 0.19, 0.19, 0.1665], ["O", "4c", 0.1994, 0.1994, 0.8393], ["O", "4c", 0.1976, 0.1976, 0.4933]], "relaxed_in": "r²SCAN", "starting_structure": "a calculated one from the Alexandria database"}, "ground_state": {"method": "r²SCAN", "program": "dft", "energy_above_hull_meV_per_atom": 71, "magnetic_order": "ferrimagnetic"}, "notes_on_the_results": {"notes": ["By Löwdin's projections, Al's p orbital along the axis of Vzz holds 0.45 electrons, and the two across it 0.43 each on average. These counts move charge from anions to cations, so they compare only between sites with like neighbours, and to about 0.03 electron. In our tests an imbalance of under 0.2 electron followed the gradient poorly.", "At Cr, Rh, O1, O2 and O3, a coarser mesh of k-points may change the gradient by up to a quarter, or by 0.04 × 10²¹ V/m² where it is small.", "Where the asymmetry is near 1, Vzz's sign and axis say little.", "The remaining notes are on the crystal's structure and ground state.", "The ground state leaves out spin–orbit coupling, which is strong on Rh, and can change or remove the moments, and with them the order and any gap."]}, "run_times": {"this_property": ["r²SCAN single point with electric field gradients, 2 runs (18 atoms, spin-polarised): 28 s (512 k-points) and 39 s (980 k-points) on 16 vCPUs (AMD EPYC).", "r²SCAN single point (18 atoms, 512 k-points, spin-polarised): 46 s on 16 vCPUs (AMD EPYC).", "Together these used 30 vCPU-minutes."]}}